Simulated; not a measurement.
{"formula": "TaBe2", "space_group": "Fd-3m", "property": "plasma frequency and Fermi velocity", "method": {"name": "r²SCAN", "program": "The DFT code and BoltzTraP2 26.3.1", "known_error": "In our tests on 28 metals, its plasma frequencies missed the measured ones by 13% in the median and were mostly too high, most of all in the magnets Fe and FeSn, at 1.7 and 2.6 times the measured."}, "notes": ["BoltzTraP2 interpolated the bands from 256 irreducible k-points. The sums over the Fermi surface are at 300 K, without spin–orbit coupling. The plasma frequency is Drude's, unscreened. All electrons are taken to have one mean free path λ, which isn't calculated. Correlations that make electrons heavier are left out.", "The remaining notes are on the crystal's structure and ground state.", "A real form can lie above another if it is made at high pressure or temperature. DFT can also misrank two forms, as r²SCAN puts rutile above anatase, and hcp Co above bcc."], "values": {"plasma_frequency_eV": 3.5, "rms_fermi_velocity_1e5_m_per_s": 3.77, "resistivity_times_mean_free_path_1e-16_ohm_m2": 16.0}, "structure": {"origin_choice": 2, "cell": {"a": 6.509}, "sites": [["Ta", "8a", 0.125, 0.125, 0.125], ["Be", "16d", 0.5, 0.5, 0.5]], "relaxed_in": "r²SCAN", "starting_structure": "a calculated one from the Materials Project"}, "ground_state": {"method": "r²SCAN", "program": "dft", "energy_above_hull_meV_per_atom": 31, "magnetic_order": "none"}, "notes_on_the_results": {"notes": ["On their own k-mesh, these sums have 0.38 states per eV and atom at the Fermi level.", "The remaining notes are on the crystal's structure and ground state.", "Another structure of this formula, one from OQMD in space group P6/mmm, lies 11 meV per atom below the crystal."]}, "run_times": {"this_property": ["r²SCAN single point with band energies, 5 runs (6 atoms, 9×9×9 k-mesh): from 5 s (bands at 104 k-points) to 9 s (bands at 256 k-points) on 4 vCPUs (AMD EPYC), summing to 36 s.", "BoltzTraP2, band interpolation and Boltzmann transport, 3 runs (6 atoms, 4 bands): from 5 s (45 irreducible k-points) to 7 s (256 irreducible k-points) on 4 vCPUs (Intel Xeon), summing to 18 s.", "Together these used 3.6 vCPU-minutes."]}}